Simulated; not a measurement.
{"formula": "La8Co2Ag3", "space_group": "C2/m", "property": "magnetic ground state among collinear orders", "method": {"name": "r²SCAN", "program": "dft", "known_error": "On metals of V to Ni other than oxides and halides in our tests, it told rightly whether a magnet has a net moment or is an antiferromagnet in 82 of 96, made strong magnets' net moments 14% too large on average, and gave moments to 13 of 22 that have no magnetic order. Its competing phases and elements may have used any of our builds. Put on one zero, their energies agreed within 0.13 meV per atom in nine of ten, but about one magnetic run in fifty ended in another state."}, "notes": ["The moments are spins alone, and a site's is that within a sphere whose radius is about 0.4 of its atom's shortest bond.", "The polarisation is averaged over about 0.1 eV.", "r²SCAN puts the magnetic metals Cr, Fe and Co too low in energy beside many of their compounds, so one that has been made can seem unstable, most of all where that element is among its competing phases."], "caution": "Some of these results are doubtful; see the notes after them.", "structure": {"cell": {"a": 15.589, "b": 7.454, "c": 6.735, "beta": 99.35}, "sites": [["La", "4i", 0.1887, 0, 0.3879], ["La", "4i", 0.4149, 0, 0.7078], ["La", "8j", 0.1453, 0.2437, 0.8665], ["Co", "4i", 0.2709, 0, 0.8243], ["Ag", "2a", 0, 0, 0], ["Ag", "4h", 0, 0.1787, 0.5]], "relaxed_in": "r²SCAN", "starting_structure": "a calculated one from the Alexandria database"}, "values": {"magnetic_order": "ferromagnetic", "kind_of_order_is_decided_in_this_method": true, "net_moment_μB_per_formula_unit": 0.62, "magnetisation_T": 0.019, "site_moments_μB": {"Co": 0.07}, "spin_polarisation_at_fermi_level_percent": 8, "list_of_orders": [{"order": "parallel spins", "energy_meV_per_magnetic_atom": 0}, {"order": "no moments", "energy_meV_per_magnetic_atom": 9.8}]}, "ground_state": {"method": "r²SCAN", "program": "dft", "energy_above_hull_meV_per_atom": 98}, "notes_on_the_results": {"notes": ["By their coarse meshes of k-points, the list's energies can be several meV off.", "DFT often gives a metal weak moments that the real one lacks, so this one's may not be real.", "This is the lowest state found from ten collinear starts. The list's distances and energies, per Co, are from rougher runs with fewer k-points, on the structure relaxed from parallel spins. With the full k-points, and relaxed only where that promised a gain, the best other state lies 10.9 meV per Co higher. Most of the moment lies outside the spheres of the atoms that count as magnetic, so these energies aren't couplings between those atoms' spins."]}}